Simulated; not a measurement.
{"formula": "Ca2Cu3ZnSi4", "space_group": "P-4m2", "property": "orbital make-up of the electronic states", "method": {"name": "r²SCAN, with Löwdin's projections of the states", "program": "our DFT code", "known_error": "In our tests on 61 crystals, our DFT code and VASP agreed within 0.05 eV on a centre and 1 point on a share nine times in ten, but another choice of orbitals often changes a share by 10 to 60% of itself, and typically moves a centre by 0.1 eV, or by 0.3 for an early metal's d and 0.7 for a metal's p."}, "notes": ["Our DFT code projects the states on free atoms' orbitals, made orthogonal by Löwdin's method, and our own script averages over energy, so counts and shares are approximate.", "A shell's centre is the mean energy of the middle 80% of its filled states, over all its element's atoms, and its marks are the means around their 10% and 90% points. Its count includes its share of the bonds, so a formally empty shell has one too.", "In our tests against measurement (in arXiv:1505.05245 and arXiv:2007.11150), r²SCAN put the d states of Zn and Cd 1.6 to 3.2 eV too high.", "Energies are from the Fermi level, and states are counted down to −12 eV, or −17 for Zn 3d and Si 3p. A shell may have gaps between its marks, so its centre is a mean and needn't be a level. Weight in a distant band can pull a mark far out, and the centre too.", "Densities of states are of both spins, and are converged to about 5%, except beside narrow peaks and in dips. Those at the Fermi level are averaged over about 0.1 eV, so beside a steep edge they take in its tail.", "The rest of the states lies in shells that aren't named, such as most elements' outer s, or in no orbital, as between the atoms. Most metals' empty p shells aren't projected on, so their neighbours' counts and shares take in part of that weight.", "The empty d shell of Ca is projected on for the shares, and not for the counts.", "The d shell of Ca is wide enough to take in part of the neighbours' states, so its weight at the Fermi level can be too high."], "structure": {"cell": {"a": 3.964, "c": 10.352}, "sites": [["Ca", "2g", 0, 0.5, 0.2507], ["Cu", "1a", 0, 0, 0], ["Cu", "2g", 0, 0.5, 0.6323], ["Zn", "1b", 0.5, 0.5, 0], ["Si", "1c", 0.5, 0.5, 0.5], ["Si", "1d", 0, 0, 0.5], ["Si", "2g", 0, 0.5, 0.8609]], "relaxed_in": "r²SCAN", "starting_structure": "a calculated one from the Alexandria database"}, "values": {"filled_shells": {"Cu 3d": {"electrons_per_atom": 9.7, "centre_eV": -3.8, "lower_mark_eV": -4.8, "upper_mark_eV": -2.5}, "Zn 3d": {"electrons_per_atom": 9.9, "centre_eV": -7.59, "lower_mark_eV": -8.1, "upper_mark_eV": -7.1}, "Si 3p": {"electrons_per_atom": 3.5, "centre_eV": -3.16, "lower_mark_eV": -6.9, "upper_mark_eV": -0.7}}, "states_at_the_fermi_level_per_eV_per_atom": 0.3, "mean_states_per_eV_per_atom_in_ranges_from_the_fermi_level": {"−1.5 to 0 eV": 0.4, "−0.3 to 0 eV": 0.3, "0 to 0.3 eV": 0.3, "0 to 1.5 eV": 0.21}, "shares_at_the_fermi_level_percent": {"Si 3p": 57, "Ca 3d": 14, "Cu 3d": 12, "Zn 3d": 1, "the rest": 17}, "states_at_the_fermi_level_per_eV_per_atom_of_its_element": {"Ca 3d": 0.21, "Cu 3d": 0.12, "Zn 3d": 0.021, "Si 3p": 0.43}}, "ground_state": {"method": "r²SCAN", "program": "our DFT code", "energy_above_hull_meV_per_atom": 50, "magnetic_order": "none"}, "notes_on_the_results": {"notes": ["Within 1.5 eV of the Fermi level the density of states, per eV and atom and averaged over about 0.1 eV, is highest (0.49) at −1.35 eV. Within 1.5 eV of the Fermi level it is lowest (0.11) at +1.25 eV."]}, "run_times": {"this_property": ["Our DFT code, r²SCAN single point with density of states, 2 runs (10 atoms, 324 k-points, 2,023-point k-mesh for the density of states): 16 to 20 s each on 16 vCPUs (AMD EPYC).", "Of these, the runs added for the analysis of the shells (methods run: r²SCAN) used 4.3 vCPU-minutes.", "Of these, the runs added for the analysis of the Fermi level (methods run: r²SCAN) used 5.3 vCPU-minutes.", "A calculation may also rest on runs that weren't added for it."]}}